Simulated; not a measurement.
{"formula": "Bi2MnS4", "space_group": "Fd-3m", "property": "relaxed structure and formation energy", "method": {"name": "r²SCAN+rVV10", "program": "dft"}, "notes": ["A learned potential took the relaxation's first steps, and DFT finished it. No distortion of lower symmetry was looked for, except any that an order of spins or orbitals brings, so the crystal may be unstable against one.", "The values with spin–orbit coupling rest on a further run, with no atom moved and the spins started along c. All the others leave it out. In our tests on four compounds of Pb, formation energies lay 0.12 eV per atom below measured enthalpies on average without the coupling, and 0.03 below with it.", "The hull is built from a list of measured and predicted phases of these elements, in the same method. Most of those were relaxed by a learned potential and then loosely by DFT, which in a few left the potential's cell as it was.", "In our tests the cohesive energies of 22 transition metals missed by 0.4 eV per atom on average, and a compound carries its elements' errors in proportion.", "Without spin–orbit coupling, which lowers free atoms of Tl, Pb, Bi and Po, the cohesive energy is too high.", "Without spin–orbit coupling, the gap in r²SCAN+rVV10 of a compound of Pb, Bi or Po can be far wider than the real one, as it is in PbTe and Bi₂Te₃.", "With spin–orbit coupling a gap in r²SCAN+rVV10 is usually too narrow, so it needn't be nearer the real one than the gap without.", "r²SCAN+rVV10 can choose the wrong magnetic order, or give one to a crystal that really has none."], "structure": {"origin_choice": 2, "cell": {"a": 11.227}, "sites": [["Bi", "16c", 0, 0, 0], ["Mn", "8b", 0.375, 0.375, 0.375], ["S", "32e", 0.2505, 0.2505, 0.2505]], "relaxed_in": "r²SCAN+rVV10", "before_relaxation": {"source": "a calculated one from the Alexandria database", "space_group": "Fd-3m", "origin_choice": 2, "cell": {"a": 11.313}, "sites": [["Bi", "16c", 0, 0, 0], ["Mn", "8b", 0.375, 0.375, 0.375], ["S", "32e", 0.2507, 0.2507, 0.2507]]}}, "values": {"formation_energy_eV_per_atom": -0.59, "energy_above_hull_meV_per_atom": 49, "cohesive_energy_eV_per_atom": 3.57, "band_gap_eV": 1.83, "gap_is_direct": false, "least_direct_gap_eV": 2.13, "density_g_per_cm3": 5.64, "volume_Å3_per_atom": 25.27, "magnetic_order": "antiferromagnetic", "kind_of_order_is_decided_in_this_method": true, "net_moment_μB_per_formula_unit": 0.0, "formation_energy_with_spin_orbit_eV_per_atom": -0.492, "band_gap_with_spin_orbit_eV": 1.45, "dimensions_of_bonding": 3, "is_polar": false, "nearest_neighbours_Å": {"Mn–S": 2.42, "Bi–S": 2.81}, "neighbours": {"Bi": "6 S at 2.81 Å [BiS₆ octahedron]", "Mn": "4 S at 2.42 Å [MnS₄ tetrahedron]", "S": "1 Mn at 2.42 Å and 3 Bi at 2.81 Å"}, "shortest_distances_of_other_pairs_Å": {"Bi–Bi": 3.97}, "lowest_mixture_of_other_formulas": [{"formula": "Bi2S3", "space_group": "Pnma", "share_of_atoms": 0.714, "formation_energy_eV_per_atom": -0.454, "structure_is_from": "the Materials Project"}, {"formula": "MnS", "space_group": "F-43m", "share_of_atoms": 0.286, "formation_energy_eV_per_atom": -1.103, "structure_is_from": "the Materials Project"}], "energy_above_that_mixture_meV_per_atom": 49}, "notes_on_the_results": {"notes": ["Through its 6 S, Bi shares edges with 6 Bi, and corners with 6 Mn. Through its 4 S, Mn shares corners with 12 Bi.", "The formation energy is relative to rhombohedral Bi, antiferromagnetic δ-Mn (lower in r²SCAN+rVV10 than its usual form) and orthorhombic S₈.", "Another structure of this formula, one built by analogy with a form of MnSb₂S₄, in space group C2/m, lies 49 meV per atom below the crystal. That structure has a formation energy of −0.640 eV per atom and 23.4 Å³ per atom, and is listed with 14 atoms in its primitive cell. On its own mesh of k-points, that structure's gap is 1.3 eV in r²SCAN+rVV10 (a full calculation may find another magnetic order, and a gap that differs by about 1 eV).", "The MnS in the mixture lies 13 meV per atom below its usual form, which is in space group Fm-3m (COD 9008675).", "The band gap is indirect, from a point near k = (0.78, 0.67, 0) to Γ. The least direct gap lies at L. Here k is in the reciprocal axes of the conventional cell."], "on_the_method": {"known_error": "On compounds with a large volume per atom in our tests, it missed measured formation enthalpies by 0.06 eV per atom and volumes by 1.7% on average. Its competing phases and elements may have used any of our builds. Put on one zero, their energies agreed within 0.13 meV per atom in nine of ten, but about one magnetic run in fifty ended in another state."}}, "run_times": {"relaxation_and_ground_state": ["The learned potential PET-OMat, first guess at the structure, which DFT may not use (14 atoms): 8 s on 4 vCPUs (Intel Xeon).", "r²SCAN+rVV10 single point, 6 runs (14 atoms, spin-polarised): from 7 s (3×3×3 k-mesh) to 22 s (5×5×5 k-mesh) on 4 vCPUs (AMD EPYC), summing to 65 s.", "r²SCAN+rVV10 single point, 4 runs (28 atoms, 16 k-points, spin-polarised, light settings): 7 to 9 s each on 16 vCPUs (AMD EPYC), summing to 30 s.", "r²SCAN+rVV10 relaxation, 2 runs (14 atoms, 3×3×3 k-mesh, spin-polarised): 9 s (5 steps) and 12 s (4 steps) on 16 vCPUs (AMD EPYC).", "r²SCAN+rVV10 single point with band energies, 2 runs (14 atoms, 5×5×5 k-mesh, spin-polarised): 14 s (bands at 21 k-points) and 16 s (bands at 12 k-points) on 16 vCPUs (AMD EPYC).", "r²SCAN+rVV10 single point with band energies (14 atoms, 16 k-points, bands at 7 k-points, spin-polarised): 19 s on 4 vCPUs (AMD EPYC).", "r²SCAN+rVV10+SOC single point with band energies, 2 runs (14 atoms, 16 k-points): 15 s (bands at 7 k-points) and 18 s (with a search for the band edges over many further k-points) on 16 vCPUs (AMD EPYC).", "Together these used 37 vCPU-minutes."]}}